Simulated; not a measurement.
{"property": "capture of carriers at a defect's level", "host": "α-Al₂O₃", "formula": "Al2O3", "space_group": "R-3c", "defect": "C on a site of Al next to Ge on a site of Al", "symbol": "C_Al–Ge_Al", "level": "(0/-1)", "method": "Every value is calculated by DFT, and not measured, in our plane-wave PAW DFT code. Each is under its method's name: the screened hybrid HSE06; DD-r²SCAN, which is r²SCAN with a share of 1/ε∞ = 0.322 of unscreened exact exchange; the middle-range hybrid HISS; or plain r²SCAN, whose gap is too narrow. The cell has 190 sites, on r²SCAN's lattice, with one mean-value k-point and smooth cutoffs centred on 510 eV (HSE06 and HISS) and 540 eV (DD-r²SCAN and r²SCAN). Each charge's start came from a search of many sites, shapes and spins in r²SCAN and HSE06, on an earlier build. HSE06 relaxed those starts. To find two states that a downhill path joins, one charge's structure is then given the other charge and relaxed. Each method relaxed both states at those spins, and followed each along the line through the minima, with closed shells kept unpolarised. Lower electronic states were searched for at both minima's structures, and not at the other points. The points take a looser SCF tolerance than the default, which moved a test's energy by under 0.2 meV. Where the carrier leaves its orbital on the defect, the difference of the two curves is extended as a straight line. Levels have Kumagai and Oba's correction (Phys. Rev. B 89, 195205), and count from that method's own band edges. The ions beyond the cell are added, as a second vibration that a point charge displaces, to the relaxation energies, Huang–Rhys factors, light, barriers and cross-sections. Cross-sections follow Alkauskas, Yan and Van de Walle (Phys. Rev. B 90, 075202), on each method's anharmonic curves. All take HSE06's electron–phonon coupling with the bands within 26 meV of the edge, uncorrected for the cell's charge, and a point charge's Sommerfeld factor at HSE06's harmonic mean mass. That analysis is by our own code. There is no spin–orbit coupling, dispersion term, vibrational entropy or narrowing of the gap by vibrations.", "lab_check": {"result": "This kind missed most of the marks that were set before it was compared with measurements. Only its levels passed. The figures are HSE06's, mostly for Si, Ge and GaN, and no gate oxide or silicon nitride was checked.", "levels": "Passed in HSE06 and DD-r²SCAN, and missed in the other two. 55 of 57 were found, and missed by 0.13 eV on average (10% of the gap), and by up to 0.67. DD-r²SCAN's missed by 0.13, HISS's by 0.18 and r²SCAN's by 0.28. Differences within a host missed by 0.14 eV, which is 90% of their mean size, though those over 0.2 eV had the right sign in 93% of pairs. The only three in oxides (Ga₂O₃ and ZnO) were all about 0.4 eV too shallow (34 to 71% of their depth). HSE06's gaps of GaN and AlN are 8% too narrow, and the other hybrids' 5 to 16% too wide. Oxides' gaps may be further off.", "relaxation_energies": "Missed. 20 were too large by 0.17 eV on average (53% of the measured mean), as an offset and not a factor, and the other hybrids' were larger still. In GaN about 0.07 eV of that comes from how the measured ones are defined. Changes within a host were good to 28%, and those over 0.1 eV had the right sign in 96% of pairs. Ten phonon energies were 37% too low, largely as they leave out the ions beyond the cell.", "light": "Missed. All 16 energies were too low, by 0.45 eV on average (17%; DD-r²SCAN's missed by 12% and HISS's by 11%) and by up to 1.3 in ZnO, though changes over 0.2 eV within a host all had the right sign. Ten widths in GaN were within 11% on average, but their order was unreliable.", "cross_sections": "Missed badly. 30 of 44 got a value. The 16 that release under three times their relaxation energy were off by a median factor of 10, and by up to 10⁵. The other 14 were off by a median factor of about 6,000, and by up to 10¹⁰ or more, nearly all too low, as were all 7 at attractive centres.", "barriers": "Missed. The cross-sections' own had a value for only 11, which missed by 0.02 eV on average, or as much as their size. Of the 16 classical barriers on the curves, 8 were under 0.1 eV, and the rest were 0.12 to 2.3 eV. So a high barrier or a small cross-section here doesn't show that the real capture is slow."}, "known_error": "A random sample, of 69 levels of 25 defects, was repeated in HSE06 in a cell about twice as large, at one k-point. In gaps over 2 eV the levels moved by 0.3% of the gap on average, the relaxation energies by 1.5% of their mean and the barriers by 5% of theirs. In narrower gaps those were 1.3%, 7% and 27%, the last mostly in a few cases. Cross-sections typically moved under twofold, but at worst by over 10⁵ (in Ge). By the later, fuller set of those repeats, about one in nine distances between the minima, and one in seven Huang–Rhys factors, moved by 10% or more. Searching 26 crossings in all coordinates changed their barriers by about 20% of their mean, and lowered 5 by over 0.1 eV. In a small cell, VASP's HSE06 repeated 172 sums of the two relaxation energies to 0.3% of their mean in the wider gaps, and to 0.5% in the narrower. In one more it ended in another electronic state, and was 55% higher. A barrier that rests on an extended curve is rough. Searching 61 defects again, with three times the random moves, found a lower state at 7 of their 183 stable charges (4%).", "definitions": "Q is the mass-weighted distance along the straight line from the higher charge's minimum (x = 0) to the lower's (x = 1). A charge's relaxation energy is its energy at the other's structure above its own minimum. Its phonon energy is from the cell's curvature along Q about that minimum, and its Huang–Rhys factor counts the phonons in its relaxation. A barrier on the curves is the least classical energy at which the two states meet, with the carrier at its band's edge. Tunnelling or a crossing off the line can make a real activation energy far lower, and a repulsive centre's field adds to it. Marcus's is (released − λ)²/4λ, for the mean relaxation energy λ, where the two are within twofold. A capture is inverted if it releases more than the final charge's relaxation energy. Light's energies are vertical ones, between the level and that band's edge. They're given where they lie in the gap and both charges keep the carrier on the defect, and don't show that it glows. A width is at half height, for a Gaussian. It takes one vibration along the line for all those in the cell, and so is narrower than they would give wherever soft and stiff ones both take part. A cross-section is for direct capture by many phonons alone, into one final structure, and is the coefficient over √(3kT/m), with the density-of-states mass. It leaves out capture through excited or hydrogen-like states, other vibrations, Auger capture and light, so a real one can be far larger. The carrier is taken to be in its band, though many oxides trap holes by themselves. A host's atom between the sites, with an empty site beside it, has sometimes just swung aside by about 1 Å, with its bonds whole. A small v is a vacancy.", "notes_with_values_in_HSE06_unless_they_name_another_method": ["Some of these results are doubtful; see the notes after them."], "band_gap_eV": {"HSE06": 8.11, "DD-r²SCAN": 10.15, "HISS": 9.45, "r²SCAN": 7.15}, "level_above_valence_band_eV": {"HSE06": 5.12, "DD-r²SCAN": 6.23, "HISS": 5.89, "r²SCAN": 4.22}, "distance_between_the_minima_u½Å": {"HSE06": 2.12, "DD-r²SCAN": 2.17, "HISS": 2.21, "r²SCAN": 2.07}, "longest_move_of_an_atom_Å": {"HSE06": 0.16, "DD-r²SCAN": 0.17, "HISS": 0.17, "r²SCAN": 0.16}, "part_of_each_relaxation_energy_from_ions_beyond_the_cell_eV": 0.39, "states": [{"charge": 0, "net_spin_μB": 0, "structure_in_HSE06": "One C lies between the sites, with 3 O at 1.41 Å and 1 Ge at 1.85 Å. One Ge lies 0.77 Å from a 6-fold site of Al, with 3 O at 1.76 Å and 1 C at 1.85 Å. A 6-fold site of Al is empty, 1.57 Å from the C and 3.42 Å from the Ge. Those two atoms are 1.85 Å apart.", "relaxation_energy_eV": {"HSE06": 1.67, "DD-r²SCAN": 1.83, "HISS": 1.86, "r²SCAN": 1.57}, "phonon_energy_meV": {"HSE06": 50, "DD-r²SCAN": 52, "HISS": 51, "r²SCAN": 50}, "Huang_Rhys_factor": {"HSE06": 29.0, "DD-r²SCAN": 31.0, "HISS": 32.0, "r²SCAN": 27.0}}, {"charge": -1, "net_spin_μB": 1, "structure_in_HSE06": "One C lies 0.97 Å from a 6-fold site of Al, with 3 O at 1.41 Å and 1 Ge at 1.91 Å. One Ge lies 0.94 Å from a 6-fold site of Al, with 3 O at 1.88 Å and 1 C at 1.91 Å. A 6-fold site of Al is empty, 1.68 Å from the C and 3.59 Å from the Ge. Those two atoms are 1.91 Å apart.", "relaxation_energy_eV": {"HSE06": 2.01, "DD-r²SCAN": 2.22, "HISS": 2.26, "r²SCAN": 1.94}, "phonon_energy_meV": {"HSE06": 54, "DD-r²SCAN": 56, "HISS": 56, "r²SCAN": 54}, "Huang_Rhys_factor": {"HSE06": 33.0, "DD-r²SCAN": 36.0, "HISS": 37.0, "r²SCAN": 32.0}}], "electron_capture": {"reaction": "C_Al–Ge_Al(0) + e⁻ → C_Al–Ge_Al(-1)", "centre": "neutral", "energy_released_eV": {"HSE06": 2.99, "DD-r²SCAN": 3.92, "HISS": 3.56, "r²SCAN": 2.93}, "barrier_rests_on_an_extended_curve_in": "DD-r²SCAN and r²SCAN", "Marcus's_barrier_eV": {"HSE06": 0.18, "DD-r²SCAN": 0.45, "HISS": 0.27, "r²SCAN": 0.2}, "emitted_light_eV": {"HSE06": 0.98, "DD-r²SCAN": 1.71, "HISS": 1.3, "r²SCAN": 0.99}, "its_width_at_0_K_eV": {"DD-r²SCAN": 0.92, "HISS": 0.93}, "absorbed_light_that_frees_the_carrier_eV": {"HSE06": 4.66, "DD-r²SCAN": 5.75, "HISS": 5.42, "r²SCAN": 4.5}, "direct_multiphonon_cross_section_at_300_K_cm²": {"HSE06": 3.1e-15, "DD-r²SCAN": 5.7e-17, "HISS": 9.2e-16, "r²SCAN": 2.8e-15}, "its_range_among_the_hybrids_in_decades": 1.7, "in_HSE06": {"coupling_eV_per_u½Å": 0.098, "coupling_taken_at": "C_Al–Ge_Al(-1)", "Sommerfeld_factor_at_300_K": 1.0, "coefficient_at_300_K_cm³_per_s": 5.8e-08, "cross_section_cm²": {"150 K": 2.9e-15, "450 K": 3.8e-15}, "its_activation_energy_near_300_K_eV": 0.01}}, "hole_capture": {"reaction": "C_Al–Ge_Al(-1) + h⁺ → C_Al–Ge_Al(0)", "centre": "attractive", "energy_released_eV": {"HSE06": 5.12, "DD-r²SCAN": 6.23, "HISS": 5.89, "r²SCAN": 4.22}, "barrier_on_the_curves_eV": {"HSE06": "over 2.5", "DD-r²SCAN": "over 2.5", "HISS": "over 2.5"}, "Marcus's_barrier_eV": {"HSE06": 1.46, "DD-r²SCAN": 2.19, "HISS": 1.78, "r²SCAN": 0.87}, "emitted_light_eV": {"HSE06": 3.45, "DD-r²SCAN": 4.4, "HISS": 4.03, "r²SCAN": 2.65}, "its_width_at_0_K_eV": {"HSE06": 0.72, "DD-r²SCAN": 0.76, "HISS": 0.76, "r²SCAN": 0.7}, "absorbed_light_that_frees_the_carrier_eV": {"HSE06": 7.13, "DD-r²SCAN": 8.44, "HISS": 8.15, "r²SCAN": 6.16}, "doubts_on_the_cross_section": "In HSE06 the capture releases over three times its relaxation energy, where one vibration gives far too little, and other routes usually take over. An attractive centre often captures much faster through its hydrogen-like states.", "direct_multiphonon_cross_section_at_300_K_cm²": {"HSE06": "under 1e-24", "DD-r²SCAN": "under 1e-24", "HISS": "under 1e-24", "r²SCAN": "under 1e-24"}, "in_HSE06": {"coupling_eV_per_u½Å": 0.0062, "coupling_taken_at": "C_Al–Ge_Al(0)", "Sommerfeld_factor_at_300_K": 15.0}}, "agreement_between_methods": {"the_level_lies": {"in the gap's upper half": "HSE06, DD-r²SCAN, HISS and r²SCAN"}, "the_lower_barrier_on_the_curves_is": {"the electron's": "HSE06, DD-r²SCAN, HISS and r²SCAN"}, "the_electron's_capture_is": {"inverted": "HSE06, DD-r²SCAN, HISS and r²SCAN"}, "the_hole's_capture_is": {"inverted": "HSE06, DD-r²SCAN, HISS and r²SCAN"}, "range_of_λ_among_the_hybrids_as_percent_of_its_mean": 11}, "atoms_in_HSE06": {"orbital_that_takes_the_carrier": "By Löwdin's projections at x = 0.5 and one k-point, which can make like atoms differ, it has 51% on Ge1 (mostly s), 9% on O5 (mostly p), 9% on O6 (mostly p) and 9% on O4 (mostly p), and 2% on the half of the atoms that is furthest from the defect.", "bonds_and_near_distances_that_change_most_Å_from_0_to_-1": ["O6–Al2 2.061 → 1.930", "Al3–O5 2.061 → 1.930", "O4–Al1 2.061 → 1.930", "O6–Ge1 1.759 → 1.884", "O5–Ge1 1.759 → 1.884", "O4–Ge1 1.759 → 1.884"], "columns": "atom | place at x = 0, in Å from the defect's middle | move to x = 1, in Å | moments at x = 0 and 1, in μB | Bader charges likewise", "nearest_atoms": ["C1 | 0.00 0.00 -0.09 | 0.00 0.00 0.10 | 0.00 0.02 | 1.21 1.21", "Ge1 | 0.00 0.00 1.76 | 0.00 0.00 0.16 | 0.00 0.42 | 2.31 1.74", "O1 | 0.75 -1.14 -0.43 | -0.01 0.00 0.05 | 0.00 0.00 | -1.41 -1.43", "O2 | -1.36 -0.08 -0.43 | 0.01 0.01 0.05 | 0.00 0.00 | -1.41 -1.43", "O3 | 0.61 1.22 -0.43 | 0.00 -0.01 0.05 | 0.00 0.00 | -1.41 -1.43", "O4 | 1.75 -0.09 1.96 | 0.14 -0.01 -0.07 | 0.00 0.10 | -1.54 -1.60", "O5 | -0.95 -1.47 1.96 | -0.08 -0.11 -0.07 | 0.00 0.10 | -1.54 -1.60", "O6 | -0.80 1.55 1.96 | -0.06 0.12 -0.07 | 0.00 0.10 | -1.54 -1.60", "O7 | -1.03 1.50 -2.60 | 0.01 0.00 0.00 | 0.00 0.00 | -1.69 -1.70", "O8 | -0.78 -1.64 -2.60 | 0.00 0.01 0.00 | 0.00 0.00 | -1.69 -1.70", "O9 | 1.81 0.14 -2.60 | -0.01 0.00 0.00 | 0.00 0.00 | -1.69 -1.70", "Al1 | 2.42 -1.38 0.49 | -0.01 0.03 0.02 | 0.00 0.00 | 2.59 2.59", "Al2 | -0.01 2.78 0.49 | -0.02 -0.02 0.02 | 0.00 0.00 | 2.59 2.59", "Al3 | -2.40 -1.40 0.49 | 0.03 -0.01 0.02 | 0.00 0.00 | 2.59 2.59"]}, "curves_in_HSE06": {"columns": "x | Q in u½Å | the cell's energy in eV above its own minimum, of C_Al–Ge_Al(0) | of C_Al–Ge_Al(-1). Brackets mark a point that the curve leaves out, as one charge's electrons are changing their state there or before it, and a dash one that wasn't obtained.", "points": ["-1.37 | -2.90 | 2.594 | –", "-1.00 | -2.13 | 1.398 | –", "-0.66 | -1.40 | 0.602 | (3.824)", "-0.32 | -0.69 | 0.145 | 2.745", "0.00 | 0.00 | 0.000 | 1.616", "0.25 | 0.53 | 0.084 | 0.912", "0.50 | 1.06 | 0.331 | 0.403", "0.75 | 1.59 | 0.731 | 0.100", "1.00 | 2.12 | 1.273 | 0.000", "1.29 | 2.74 | 2.076 | 0.135", "1.62 | 3.44 | 3.164 | 0.591", "1.97 | 4.17 | 4.508 | 1.388", "2.34 | 4.96 | 6.191 | 2.589"]}, "host_crystal": {"primitive_cell_Å": ["-4.7596 0.0000 0.0000", "2.3798 -4.1219 0.0000", "-2.3798 1.3740 4.3321"], "supercell_matrix": [[-2, -3, -1], [0, 2, -1], [3, 0, -1]], "nearest_image_Å": 12.7, "means_over_directions_in_r²SCAN": {"optical_permittivity": 3.1, "static_permittivity": 10.1, "mean_longitudinal_optical_phonon_meV": 108}, "masses_of_one_band_and_valley_in_HSE06": {"electron": {"density_of_states": 0.38, "harmonic_mean": 0.38}, "hole": {"density_of_states": 2.1, "harmonic_mean": 0.9}}}, "notes_on_the_results": {"notes_with_values_in_HSE06_unless_they_name_another_method": ["This C_Al–Ge_Al(0) lies 0.27 eV above the lowest that was found at that charge, and so is metastable. The level between the two charges' lowest states is at 5.39 eV from the valence band's edge.", "In C_Al–Ge_Al(0), C has left its site.", "C_Al–Ge_Al(-1) is never the lowest charge (a negative U), by at least 0.11 eV: 0 and -2 are equal at 5.28 eV from the valence band's edge."]}, "run_times": ["HSE06 relaxation and search for lower electronic states in our DFT code, 4 runs (190 atoms): 19 to 40 s each on one H100.", "HSE06 in our DFT code: both charges' relaxations, the points of both curves, and the searches for lower electronic states (190 atoms): 140 s on one H100.", "HSE06 relaxation of the perfect supercell, and band edges in the primitive cell, in our DFT code (190 atoms): 22 s on one H200.", "HSE06 electron–phonon couplings with the band edges in our DFT code (190 atoms): 125 s on one H100.", "DD-r²SCAN in our DFT code: both charges' relaxations, the points of both curves, and the searches for lower electronic states (190 atoms): 193 s on one H100.", "DD-r²SCAN relaxation of the perfect supercell, and band edges in the primitive cell, in our DFT code (190 atoms): 14 s on one H200.", "HISS in our DFT code: both charges' relaxations, the points of both curves, and the searches for lower electronic states (190 atoms): 187 s on one H100.", "HISS relaxation of the perfect supercell, and band edges in the primitive cell, in our DFT code (190 atoms): 28 s on one H200.", "r²SCAN in our DFT code: both charges' relaxations, the points of both curves, and the searches for lower electronic states (190 atoms): 505 s on 32 vCPUs (Intel Xeon 6975P-C).", "r²SCAN relaxation of the perfect supercell, and band edges in the primitive cell, in our DFT code (190 atoms): 12 s on 32 vCPUs (AMD EPYC)."]}